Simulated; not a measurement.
{"formula": "RhGa", "space_group": "Pm-3m", "property": "surface energy and work function", "of": {"face": "(1 1 0)", "termination": "RhGa, with RhGa at 2.12 Å beneath it as cut"}, "method": {"name": "r²SCAN on a slab", "program": "dft", "known_error": "In our r²SCAN tests, work functions were 0.2 eV too low on average and up to 0.7 (37 faces of 16 crystals), and five elements' mean surface energies within 21% of measurement; compounds' are untested."}, "notes": ["The surface stress is rough: in our test on one face of a metal, it went from 0.8 to 1.9 N/m with the mesh and the thickness.", "The cut breaks 31.4 Rh–Ga (2.60 Å), 15.7 Ga–Ga (3.00 Å) and 15.7 Rh–Rh (3.00 Å) bonds per nm², for the two new faces together.", "The slab is bare and stoichiometric. A learned potential (PET-OMat) chose its cut and starting positions, from which r²SCAN relaxed it. A reconstruction may have been missed, and no other thickness was tried."], "structure": {"cell": {"a": 3.003}, "sites": [["Rh", "1a", 0, 0, 0], ["Ga", "1b", 0.5, 0.5, 0.5]], "relaxed_in": "r²SCAN", "starting_structure": "a measured one from the Crystallography Open Database", "slab": {"atoms": 14, "thickness_A": 14.9, "surface_cell": {"a": 3.0, "b": 4.25, "gamma": 90.0}}}, "values": {"surface_energy_J_per_m2": 1.29, "work_function_eV": 4.93, "tensile_surface_stress_averaged_over_directions_N_per_m": 4.6, "outer_atoms_move_out_from_slab_middle_A": {"Rh": -0.12, "Ga": 0.16}}, "ground_state": {"method": "r²SCAN", "program": "dft", "energy_above_hull_meV_per_atom": 0, "magnetic_order": "none"}, "run_times": {"this_property": ["The learned potential PET-OMat, first guess at the structure, which DFT may not use (2 atoms): 8 s on 4 vCPUs (AMD EPYC).", "The learned potential PET-OMat, screening and relaxations of candidate slabs, 3 runs (at most 112 atoms): from 15 s (1 face) to 36 s (7 faces) on 16 vCPUs (Intel Xeon), summing to 68 s.", "r²SCAN relaxation in a fixed cell, 2 runs (cell with vacuum): 24 s (20 atoms, 81 k-points, 4 steps) and 55 s (14 atoms, 108 k-points, 5 steps) on 4 vCPUs.", "r²SCAN relaxation in a fixed cell, 3 runs (cell with vacuum): from 18 s (18 atoms, 81 k-points, 5 steps) to 40 s (36 atoms, 45 k-points, 6 steps) on 16 vCPUs (AMD EPYC), summing to 87 s.", "r²SCAN single point, 5 runs (cell with vacuum): from 17 s (18 atoms, 169 k-points) to 69 s (36 atoms, 104 k-points) on 16 vCPUs (AMD EPYC), summing to 3.7 min.", "r²SCAN single point, 4 runs: from 8 s (4 atoms, 3,718 k-points) to 48 s (4 atoms, 3,952 k-points) on 4 vCPUs, summing to 1.7 min.", "Together these used 1.9 vCPU-hours.", "These runs were for 5 cuts of its faces together."]}}